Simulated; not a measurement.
{"formula": "Cs2RuO2F4", "space_group": "C2/m", "property": "spin–orbit splittings at the band edges", "method": {"name": "r²SCAN with spin–orbit coupling", "program": "dft", "known_error": "In our tests on 11 semiconductors with no atom heavier than tellurium, r²SCAN's split-off energies were typically 5% under the measured ones (in Carrier and Wei, arXiv:cond-mat/0403409), while its gaps are usually too narrow, and its spin splittings have had only one test against measurement (Sakano et al., arXiv:1205.3005)."}, "notes": ["The bands, and so the gap, were made self-consistent with spin–orbit coupling, with no atom moved.", "The crystal has an inversion, which with time reversal keeps every level twofold, so no band's spins are split.", "Coordinates of k are in the reciprocal axes of the conventional cell.", "The remaining notes are on the crystal's structure and ground state.", "The gap in r²SCAN is typically 20 to 30% too narrow, by our tests."], "values": {"r²SCAN_gap_without_the_coupling_eV": 1.42, "r²SCAN_gap_with_the_coupling_eV": 1.42, "valence_top_at": "near k = (0.06, 0.39, −0.33)", "conduction_bottom_at": "zone-boundary point k = (0.5, 0.5, −0.5)", "valence_spin_splitting_meV": 0, "valence_spin_splitting_coefficient_α_eV_Å": 0, "conduction_spin_splitting_meV": 0, "conduction_spin_splitting_coefficient_α_eV_Å": 0}, "structure": {"cell": {"a": 10.627, "b": 6.347, "c": 4.978, "beta": 90.18}, "sites": [["Cs", "4i", 0.3381, 0, 0.7037], ["Ru", "2a", 0, 0, 0], ["O", "4i", 0.1251, 0, 0.2184], ["F", "8j", 0.0829, 0.2263, 0.7923]], "relaxed_in": "r²SCAN", "starting_structure": "a calculated one from the Alexandria database"}, "ground_state": {"method": "r²SCAN", "program": "dft", "energy_above_hull_meV_per_atom": 0, "magnetic_order": "none"}, "notes_on_the_results": {"notes": ["Without the coupling, neither edge is a threefold level that lies clear of the other bands, so no split-off energy is given."]}, "run_times": {"this_property": ["r²SCAN+SOC single point with band energies (9 atoms, 50 k-points, with a search for the band edges over many further k-points): 6 s on 16 vCPUs (AMD EPYC)."]}}